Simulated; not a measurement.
{"material": "monolayer MoS₂ on Ti(10-10)", "family": "contacts to monolayer semiconductors", "design": {"channel": "MoS2", "contact": "Ti", "face": "(10-10)"}, "system": "monolayer MoS₂ on Ti(10-10)", "channel": "MoS₂", "contact": "Ti", "contact_structure": "hcp", "contact_face": "(10-10)", "method": "One unstrained sheet on a slab of the contact, relaxed in r²SCAN+rVV10 by our DFT code, with 0.1 eV of Gaussian smearing, from a structure that the learned potential PET-MAD had chosen and relaxed. The free sheet's HSE06 band edges, with spin–orbit shifts from r²SCAN in VASP, are placed by the electrostatic potential at the sheet's innermost atoms. The values are the cells' weighted mean.", "check_against_measurements": {"summary": "Against published spectra of 18 monolayers on clean conductors (such as those of Bruix et al.), hole barriers were 0.20 eV off (root mean square, and 0.64 at worst), and the change from one channel to another 0.13 eV off, while three monolayer transistors' electron barriers (Xing et al. and Liu et al.) were 0.16 to 0.63 eV under the calculated ones. The change from one contact to another is much less sure: in those spectra it was 0.23 eV off, no better than predicting no change (0.20), and in devices, mostly of thicker flakes that were calculated as one sheet, it was 0.34 eV off against 0.42, a gain that rests on one laboratory's series, with only 5 of 14 large calculated changes measured at half their size or more. One more measured contact gave no result, as its relaxation didn't settle. A later comparison, with one spectrum each of MoSSe, WSSe, PtTe₂, phosphorene, arsenene and PbI₂ (such as that of Sakano et al.), was worse: their hole barriers were 0.38 eV off (0.73 for phosphorene), and a change of channel 0.41 eV, against 0.73 for predicting none. Beyond those, only the dichalcogenides of Mo and W, PtSe₂, InSe and GaSe were compared. The other properties, the metallic compounds and most of the other contacts weren't.", "properties": {"electron barrier": {"bar": "missed, with an error of 0.23 eV in a change of contact in spectra, against 0.20 for predicting no change, though it met the bar in devices and, over all the spectra, for a change of channel", "least_change_taken_as_resolved": "0.45 eV"}, "hole barrier": {"bar": "missed, with an error of 0.23 eV in a change of contact in spectra, against 0.20 for predicting no change, though it met the bar in devices and, over all the spectra, for a change of channel", "least_change_taken_as_resolved": "0.45 eV"}}, "failed": {"a barrier's change between two contacts, against spectra": "an error in a change of 0.23 eV, against a bar of 0.40 and 0.20 for predicting no change, though it beat that against devices"}}, "limits": "This is an ideal, clean and static contact to an undoped sheet, unlike a metal that is evaporated straight onto one. The free sheet's edges are moved rigidly, which leaves out the contact's screening of the gap and the mixing of their states. Barriers read from transistors can be far lower. Only Fe, Co and Ni have spin, and no charge density wave is looked for. The sheet can shift one thin slab's work function by up to about 0.3 eV.", "notes": ["a spacing that is marked as unreliable counted the atoms within 0.9 Å of the sheet's lowest, and the one beside it is of its whole lowest plane"], "caution": "Some of these results are doubtful; see the notes after them.", "definitions": "The electron barrier is the sheet's conduction edge less the Fermi level, and the hole barrier the Fermi level less its valence edge. The spacing is between the two facing planes of atoms. The work of separation parts the two without letting either relax.", "free_sheet": {"lattice_A": [3.172, 3.172], "ionisation_energy_eV": 6.305, "electron_affinity_eV": 4.228}, "values": {"electron_barrier_eV": 1.156, "hole_barrier_eV": 0.921, "work_function_of_slab_underside_eV": 3.801, "vacuum_level_change_on_adding_sheet_eV": 1.414, "rigid_work_of_separation_J_per_m2": 5.335, "spacing_between_outer_planes_A": 1.437}, "cells": [{"contact_thickness": "8 planes", "contact_strains": [-0.0041, -0.0307], "area_A2": 104.58, "weight": 0.5, "values": {"electron_barrier_eV": 1.154, "hole_barrier_eV": 0.924, "work_function_of_slab_underside_eV": 3.786, "vacuum_level_change_on_adding_sheet_eV": 1.427, "rigid_work_of_separation_J_per_m2": 5.332, "spacing_between_outer_planes_A": 1.438}, "largest_force_eV_per_A": 0.036, "structure_from_learned_potential": {"cell_A": [[-9.517, 0.0, 0.0], [3.172, -10.989, 0.0], [0.0, 0.0, 28.221]], "symbols": ["Mo", "S", "S", "Mo", "S", "S", "Mo", "S", "S", "Mo", "S", "S", "Mo", "S", "S", "Mo", "S", "S", "Mo", "S", "S", "Mo", "S", "S", "Mo", "S", "S", "Mo", "S", "S", "Mo", "S", "S", "Mo", "S", "S", "Ti", "Ti", "Ti", "Ti", "Ti", "Ti", "Ti", "Ti", "Ti", "Ti", "Ti", "Ti", "Ti", "Ti", "Ti", "Ti", "Ti", "Ti", "Ti", "Ti", "Ti", "Ti", "Ti", "Ti", "Ti", "Ti", "Ti", "Ti", "Ti", "Ti", "Ti", "Ti", "Ti", "Ti", "Ti", "Ti", "Ti", "Ti", "Ti", "Ti", "Ti", "Ti", "Ti", "Ti", "Ti", "Ti", "Ti", "Ti", "Ti", "Ti", "Ti", "Ti", "Ti", "Ti", "Ti", "Ti", "Ti", "Ti", "Ti", "Ti", "Ti", "Ti", "Ti", "Ti"], "positions_A": [[-6.801, -18.737, 19.716], [-6.786, -16.883, 21.205], [-6.888, -17.258, 16.377], [-8.345, -15.935, 19.713], [-8.508, -14.026, 21.028], [-8.184, -14.042, 16.426], [-10.058, -13.18, 19.404], [-10.12, -11.381, 20.959], [-10.017, -11.22, 17.814], [-3.704, -18.752, 19.647], [-3.574, -16.866, 21.11], [-3.661, -17.012, 17.994], [-5.256, -16.046, 19.608], [-5.196, -14.112, 21.01], [-5.314, -14.365, 17.942], [-6.865, -13.302, 19.517], [-6.803, -11.439, 21.039], [-6.902, -11.452, 17.953], [-8.413, -10.475, 19.562], [-8.395, -8.721, 21.221], [-8.442, -8.614, 18.096], [-0.441, -18.656, 19.595], [-0.479, -16.84, 21.151], [-0.214, -16.753, 18.014], [-1.989, -15.989, 19.488], [-2.102, -14.101, 20.908], [-2.067, -14.155, 17.639], [-3.662, -13.219, 19.342], [-3.696, -11.431, 20.921], [-3.788, -11.316, 17.56], [-5.268, -10.501, 19.444], [-5.215, -8.713, 21.012], [-4.978, -8.039, 16.416], [-2.2, -10.393, 19.435], [-2.13, -8.692, 21.136], [-2.011, -8.44, 18.002], [-4.135, -1.669, 15.987], [0.595, 0.503, 16.136], [-3.732, -4.382, 15.987], [0.488, -2.489, 15.862], [-2.788, -7.066, 16.026], [1.504, -5.223, 16.053], [-2.119, -10.048, 16.189], [2.23, -7.964, 16.095], [0.638, -10.259, 14.872], [-4.41, -9.084, 14.403], [-1.877, -1.835, 14.42], [-6.887, -0.827, 14.758], [-1.088, -4.7, 14.67], [-6.15, -3.475, 14.676], [-0.17, -7.677, 14.538], [-5.375, -6.262, 14.654], [-4.758, 0.0, 13.312], [2.776, -9.616, 13.312], [-3.965, -2.747, 13.312], [0.396, -1.374, 13.312], [-3.172, -5.495, 13.312], [1.19, -4.121, 13.312], [-2.379, -8.242, 13.312], [1.983, -6.868, 13.312], [0.198, -8.929, 12.1], [-4.957, -7.555, 12.1], [-2.181, -0.687, 12.1], [-4.164, -10.302, 12.1], [-1.388, -3.434, 12.1], [-6.543, -2.06, 12.1], [-0.595, -6.181, 12.1], [-5.75, -4.808, 12.1], [-1.983, -9.616, 10.603], [2.379, -8.242, 10.603], [-4.362, -1.374, 10.603], [0.0, 0.0, 10.603], [-3.569, -4.121, 10.603], [0.793, -2.747, 10.603], [-2.776, -6.868, 10.603], [1.586, -5.495, 10.603], [-0.198, -7.555, 9.482], [-5.353, -6.181, 9.482], [0.595, -10.302, 9.482], [-4.56, -8.929, 9.482], [-1.784, -2.06, 9.482], [-6.939, -0.687, 9.482], [-0.991, -4.808, 9.482], [-6.146, -3.434, 9.482], [-2.379, -8.242, 8.025], [1.983, -6.868, 8.025], [-4.758, 0.0, 8.025], [2.776, -9.616, 8.025], [-3.965, -2.747, 8.025], [0.396, -1.374, 8.025], [-3.172, -5.495, 8.025], [1.19, -4.121, 8.025], [-0.595, -6.181, 7.0], [-5.75, -4.808, 7.0], [0.198, -8.929, 7.0], [-4.957, -7.555, 7.0], [-2.181, -0.687, 7.0], [-4.164, -10.302, 7.0], [-1.388, -3.434, 7.0], [-6.543, -2.06, 7.0]]}, "structure_after_dft": {"cell_A": [[-9.517, 0.0, 0.0], [3.172, -10.989, 0.0], [0.0, 0.0, 28.221]], "symbols": ["Mo", "S", "S", "Mo", "S", "S", "Mo", "S", "S", "Mo", "S", "S", "Mo", "S", "S", "Mo", "S", "S", "Mo", "S", "S", "Mo", "S", "S", "Mo", "S", "S", "Mo", "S", "S", "Mo", "S", "S", "Mo", "S", "S", "Ti", "Ti", "Ti", "Ti", "Ti", "Ti", "Ti", "Ti", "Ti", "Ti", "Ti", "Ti", "Ti", "Ti", "Ti", "Ti", "Ti", "Ti", "Ti", "Ti", "Ti", "Ti", "Ti", "Ti", "Ti", "Ti", "Ti", "Ti", "Ti", "Ti", "Ti", "Ti", "Ti", "Ti", "Ti", "Ti", "Ti", "Ti", "Ti", "Ti", "Ti", "Ti", "Ti", "Ti", "Ti", "Ti", "Ti", "Ti", "Ti", "Ti", "Ti", "Ti", "Ti", "Ti", "Ti", "Ti", "Ti", "Ti", "Ti", "Ti", "Ti", "Ti", "Ti", "Ti"], "positions_A": [[-6.788, -18.731, 19.635], [-6.812, -16.939, 21.188], [-6.922, -17.185, 16.414], [-8.303, -15.978, 19.63], [-8.493, -14.116, 21.023], [-8.283, -14.039, 16.407], [-10.033, -13.256, 19.388], [-10.132, -11.46, 20.94], [-10.049, -11.321, 17.82], [-3.69, -18.836, 19.549], [-3.589, -16.965, 21.049], [-3.667, -17.072, 17.914], [-5.283, -16.141, 19.575], [-5.204, -14.206, 20.984], [-5.282, -14.455, 17.903], [-6.862, -13.422, 19.478], [-6.796, -11.503, 20.957], [-6.912, -11.547, 17.896], [-8.454, -10.553, 19.512], [-8.418, -8.772, 21.134], [-8.463, -8.718, 18.018], [-0.458, -18.737, 19.503], [-0.456, -16.907, 21.061], [-0.252, -16.793, 17.979], [-2.024, -16.033, 19.438], [-2.083, -14.166, 20.909], [-2.086, -14.187, 17.698], [-3.663, -13.302, 19.34], [-3.726, -11.474, 20.872], [-3.842, -11.465, 17.481], [-5.258, -10.529, 19.351], [-5.208, -8.768, 20.957], [-4.984, -8.115, 16.413], [-2.198, -10.474, 19.399], [-2.11, -8.73, 21.05], [-1.978, -8.518, 17.951], [-4.148, -1.691, 15.956], [0.52, 0.514, 16.129], [-3.838, -4.421, 15.967], [0.36, -2.381, 15.99], [-2.798, -7.122, 16.05], [1.504, -5.176, 16.021], [-2.169, -10.097, 16.202], [2.21, -7.94, 16.116], [0.624, -10.227, 14.96], [-4.424, -9.125, 14.4], [-1.917, -1.794, 14.417], [-6.947, -0.843, 14.874], [-1.12, -4.673, 14.685], [-6.133, -3.487, 14.61], [-0.164, -7.605, 14.556], [-5.364, -6.335, 14.677], [-4.758, 0.0, 13.339], [2.776, -9.616, 13.339], [-3.965, -2.747, 13.339], [0.396, -1.374, 13.339], [-3.172, -5.495, 13.339], [1.19, -4.121, 13.339], [-2.379, -8.242, 13.339], [1.983, -6.868, 13.339], [0.198, -8.929, 12.125], [-4.957, -7.555, 12.125], [-2.181, -0.687, 12.125], [-4.164, -10.302, 12.125], [-1.388, -3.434, 12.125], [-6.543, -2.06, 12.125], [-0.595, -6.181, 12.125], [-5.75, -4.808, 12.125], [-1.983, -9.616, 10.638], [2.379, -8.242, 10.638], [-4.362, -1.374, 10.638], [0.0, 0.0, 10.638], [-3.569, -4.121, 10.638], [0.793, -2.747, 10.638], [-2.776, -6.868, 10.638], [1.586, -5.495, 10.638], [-0.198, -7.555, 9.562], [-5.353, -6.181, 9.562], [0.595, -10.302, 9.562], [-4.56, -8.929, 9.562], [-1.784, -2.06, 9.562], [-6.939, -0.687, 9.562], [-0.991, -4.808, 9.562], [-6.146, -3.434, 9.562], [-2.379, -8.242, 8.049], [1.983, -6.868, 8.049], [-4.758, 0.0, 8.049], [2.776, -9.616, 8.049], [-3.965, -2.747, 8.049], [0.396, -1.374, 8.049], [-3.172, -5.495, 8.049], [1.19, -4.121, 8.049], [-0.595, -6.181, 7.089], [-5.75, -4.808, 7.089], [0.198, -8.929, 7.089], [-4.957, -7.555, 7.089], [-2.181, -0.687, 7.089], [-4.164, -10.302, 7.089], [-1.388, -3.434, 7.089], [-6.543, -2.06, 7.089]]}}, {"contact_thickness": "10 planes", "contact_strains": [-0.0041, -0.0307], "area_A2": 104.58, "weight": 0.5, "values": {"electron_barrier_eV": 1.158, "hole_barrier_eV": 0.919, "work_function_of_slab_underside_eV": 3.817, "vacuum_level_change_on_adding_sheet_eV": 1.401, "rigid_work_of_separation_J_per_m2": 5.338, "spacing_between_outer_planes_A": 1.437}, "largest_force_eV_per_A": 0.024, "structure_from_learned_potential": {"cell_A": [[-9.517, 0.0, 0.0], [3.172, -10.989, 0.0], [0.0, 0.0, 30.824]], "symbols": ["Mo", "S", "S", "Mo", "S", "S", "Mo", "S", "S", "Mo", "S", "S", "Mo", "S", "S", "Mo", "S", "S", "Mo", "S", "S", "Mo", "S", "S", "Mo", "S", "S", "Mo", "S", "S", "Mo", "S", "S", "Mo", "S", "S", "Ti", "Ti", "Ti", "Ti", "Ti", "Ti", "Ti", "Ti", "Ti", "Ti", "Ti", "Ti", "Ti", "Ti", "Ti", "Ti", "Ti", "Ti", "Ti", "Ti", "Ti", "Ti", "Ti", "Ti", "Ti", "Ti", "Ti", "Ti", "Ti", "Ti", "Ti", "Ti", "Ti", "Ti", "Ti", "Ti", "Ti", "Ti", "Ti", "Ti", "Ti", "Ti", "Ti", "Ti", "Ti", "Ti", "Ti", "Ti", "Ti", "Ti", "Ti", "Ti", "Ti", "Ti", "Ti", "Ti", "Ti", "Ti", "Ti", "Ti", "Ti", "Ti", "Ti", "Ti", "Ti", "Ti", "Ti", "Ti", "Ti", "Ti", "Ti", "Ti", "Ti", "Ti", "Ti", "Ti", "Ti", "Ti", "Ti", "Ti"], "positions_A": [[-6.793, -18.74, 22.319], [-6.78, -16.886, 23.808], [-6.882, -17.259, 18.983], [-8.333, -15.933, 22.313], [-8.502, -14.03, 23.636], [-8.18, -14.047, 19.029], [-10.049, -13.178, 22.013], [-10.112, -11.379, 23.567], [-10.007, -11.221, 20.418], [-3.694, -18.751, 22.25], [-3.564, -16.867, 23.716], [-3.656, -17.01, 20.598], [-5.248, -16.046, 22.216], [-5.188, -14.114, 23.621], [-5.309, -14.366, 20.549], [-6.856, -13.307, 22.128], [-6.795, -11.44, 23.648], [-6.895, -11.461, 20.559], [-8.405, -10.479, 22.168], [-8.385, -8.722, 23.824], [-8.433, -8.618, 20.702], [-0.434, -18.657, 22.192], [-0.47, -16.841, 23.748], [-0.206, -16.747, 20.614], [-1.983, -15.99, 22.09], [-2.094, -14.102, 23.514], [-2.057, -14.152, 20.254], [-3.658, -13.218, 21.95], [-3.687, -11.432, 23.529], [-3.781, -11.32, 20.165], [-5.259, -10.509, 22.05], [-5.206, -8.714, 23.609], [-4.973, -8.034, 19.024], [-2.192, -10.396, 22.039], [-2.126, -8.691, 23.735], [-2.001, -8.444, 20.603], [-4.132, -1.668, 18.591], [0.602, 0.506, 18.749], [-3.733, -4.379, 18.585], [0.489, -2.486, 18.473], [-2.783, -7.065, 18.631], [1.509, -5.222, 18.655], [-2.113, -10.048, 18.792], [2.235, -7.965, 18.7], [0.639, -10.262, 17.479], [-4.409, -9.082, 17.012], [-1.876, -1.838, 17.024], [-6.889, -0.826, 17.362], [-1.084, -4.704, 17.275], [-6.153, -3.474, 17.273], [-0.167, -7.679, 17.145], [-5.373, -6.262, 17.257], [-4.758, 0.0, 15.925], [2.776, -9.616, 15.925], [-3.965, -2.747, 15.925], [0.396, -1.374, 15.925], [-3.172, -5.495, 15.925], [1.19, -4.121, 15.925], [-2.379, -8.242, 15.925], [1.983, -6.868, 15.925], [0.198, -8.929, 14.706], [-4.957, -7.555, 14.706], [-2.181, -0.687, 14.706], [-4.164, -10.302, 14.706], [-1.388, -3.434, 14.706], [-6.543, -2.06, 14.706], [-0.595, -6.181, 14.706], [-5.75, -4.808, 14.706], [-1.983, -9.616, 13.186], [2.379, -8.242, 13.186], [-4.362, -1.374, 13.186], [0.0, 0.0, 13.186], [-3.569, -4.121, 13.186], [0.793, -2.747, 13.186], [-2.776, -6.868, 13.186], [1.586, -5.495, 13.186], [-0.198, -7.555, 12.112], [-5.353, -6.181, 12.112], [0.595, -10.302, 12.112], [-4.56, -8.929, 12.112], [-1.784, -2.06, 12.112], [-6.939, -0.687, 12.112], [-0.991, -4.808, 12.112], [-6.146, -3.434, 12.112], [-2.379, -8.242, 10.568], [1.983, -6.868, 10.568], [-4.758, 0.0, 10.568], [2.776, -9.616, 10.568], [-3.965, -2.747, 10.568], [0.396, -1.374, 10.568], [-3.172, -5.495, 10.568], [1.19, -4.121, 10.568], [-0.595, -6.181, 9.482], [-5.75, -4.808, 9.482], [0.198, -8.929, 9.482], [-4.957, -7.555, 9.482], [-2.181, -0.687, 9.482], [-4.164, -10.302, 9.482], [-1.388, -3.434, 9.482], [-6.543, -2.06, 9.482], [-2.776, -6.868, 8.004], [1.586, -5.495, 8.004], [-1.983, -9.616, 8.004], [2.379, -8.242, 8.004], [-4.362, -1.374, 8.004], [0.0, 0.0, 8.004], [-3.569, -4.121, 8.004], [0.793, -2.747, 8.004], [-0.991, -4.808, 7.0], [-6.146, -3.434, 7.0], [-0.198, -7.555, 7.0], [-5.353, -6.181, 7.0], [0.595, -10.302, 7.0], [-4.56, -8.929, 7.0], [-1.784, -2.06, 7.0], [-6.939, -0.687, 7.0]]}, "structure_after_dft": {"cell_A": [[-9.517, 0.0, 0.0], [3.172, -10.989, 0.0], [0.0, 0.0, 30.824]], "symbols": ["Mo", "S", "S", "Mo", "S", "S", "Mo", "S", "S", "Mo", "S", "S", "Mo", "S", "S", "Mo", "S", "S", "Mo", "S", "S", "Mo", "S", "S", "Mo", "S", "S", "Mo", "S", "S", "Mo", "S", "S", "Mo", "S", "S", "Ti", "Ti", "Ti", "Ti", "Ti", "Ti", "Ti", "Ti", "Ti", "Ti", "Ti", "Ti", "Ti", "Ti", "Ti", "Ti", "Ti", "Ti", "Ti", "Ti", "Ti", "Ti", "Ti", "Ti", "Ti", "Ti", "Ti", "Ti", "Ti", "Ti", "Ti", "Ti", "Ti", "Ti", "Ti", "Ti", "Ti", "Ti", "Ti", "Ti", "Ti", "Ti", "Ti", "Ti", "Ti", "Ti", "Ti", "Ti", "Ti", "Ti", "Ti", "Ti", "Ti", "Ti", "Ti", "Ti", "Ti", "Ti", "Ti", "Ti", "Ti", "Ti", "Ti", "Ti", "Ti", "Ti", "Ti", "Ti", "Ti", "Ti", "Ti", "Ti", "Ti", "Ti", "Ti", "Ti", "Ti", "Ti", "Ti", "Ti"], "positions_A": [[-6.78, -18.73, 22.225], [-6.8, -16.936, 23.775], [-6.92, -17.188, 19.007], [-8.298, -15.979, 22.221], [-8.48, -14.114, 23.608], [-8.268, -14.042, 19.008], [-10.023, -13.252, 21.978], [-10.12, -11.459, 23.534], [-10.04, -11.318, 20.415], [-3.681, -18.843, 22.139], [-3.576, -16.968, 23.639], [-3.655, -17.079, 20.506], [-5.266, -16.142, 22.164], [-5.189, -14.206, 23.572], [-5.264, -14.46, 20.489], [-6.845, -13.428, 22.066], [-6.782, -11.504, 23.541], [-6.901, -11.547, 20.485], [-8.445, -10.551, 22.102], [-8.408, -8.772, 23.724], [-8.455, -8.716, 20.608], [-0.441, -18.736, 22.101], [-0.446, -16.903, 23.657], [-0.244, -16.798, 20.572], [-2.012, -16.036, 22.03], [-2.074, -14.166, 23.498], [-2.073, -14.187, 20.286], [-3.651, -13.301, 21.928], [-3.716, -11.474, 23.46], [-3.834, -11.465, 20.05], [-5.243, -10.527, 21.936], [-5.196, -8.772, 23.547], [-4.978, -8.107, 19.0], [-2.186, -10.47, 21.995], [-2.096, -8.729, 23.646], [-1.97, -8.52, 20.543], [-4.136, -1.686, 18.55], [0.524, 0.517, 18.715], [-3.826, -4.413, 18.561], [0.374, -2.376, 18.585], [-2.791, -7.125, 18.641], [1.505, -5.185, 18.619], [-2.151, -10.094, 18.784], [2.217, -7.951, 18.694], [0.62, -10.235, 17.456], [-4.425, -9.11, 16.982], [-1.905, -1.827, 17.001], [-6.949, -0.835, 17.425], [-1.111, -4.68, 17.27], [-6.138, -3.493, 17.192], [-0.17, -7.6, 17.138], [-5.366, -6.324, 17.258], [-4.758, 0.0, 15.946], [2.776, -9.616, 15.946], [-3.965, -2.747, 15.946], [0.396, -1.374, 15.946], [-3.172, -5.495, 15.946], [1.19, -4.121, 15.946], [-2.379, -8.242, 15.946], [1.983, -6.868, 15.946], [0.198, -8.929, 14.715], [-4.957, -7.555, 14.715], [-2.181, -0.687, 14.715], [-4.164, -10.302, 14.715], [-1.388, -3.434, 14.715], [-6.543, -2.06, 14.715], [-0.595, -6.181, 14.715], [-5.75, -4.808, 14.715], [-1.983, -9.616, 13.175], [2.379, -8.242, 13.175], [-4.362, -1.374, 13.175], [0.0, 0.0, 13.175], [-3.569, -4.121, 13.175], [0.793, -2.747, 13.175], [-2.776, -6.868, 13.175], [1.586, -5.495, 13.175], [-0.198, -7.555, 12.159], [-5.353, -6.181, 12.159], [0.595, -10.302, 12.159], [-4.56, -8.929, 12.159], [-1.784, -2.06, 12.159], [-6.939, -0.687, 12.159], [-0.991, -4.808, 12.159], [-6.146, -3.434, 12.159], [-2.379, -8.242, 10.589], [1.983, -6.868, 10.589], [-4.758, 0.0, 10.589], [2.776, -9.616, 10.589], [-3.965, -2.747, 10.589], [0.396, -1.374, 10.589], [-3.172, -5.495, 10.589], [1.19, -4.121, 10.589], [-0.595, -6.181, 9.559], [-5.75, -4.808, 9.559], [0.198, -8.929, 9.559], [-4.957, -7.555, 9.559], [-2.181, -0.687, 9.559], [-4.164, -10.302, 9.559], [-1.388, -3.434, 9.559], [-6.543, -2.06, 9.559], [-2.776, -6.868, 8.026], [1.586, -5.495, 8.026], [-1.983, -9.616, 8.026], [2.379, -8.242, 8.026], [-4.362, -1.374, 8.026], [0.0, 0.0, 8.026], [-3.569, -4.121, 8.026], [0.793, -2.747, 8.026], [-0.991, -4.808, 7.092], [-6.146, -3.434, 7.092], [-0.198, -7.555, 7.092], [-5.353, -6.181, 7.092], [0.595, -10.302, 7.092], [-4.56, -8.929, 7.092], [-1.784, -2.06, 7.092], [-6.939, -0.687, 7.092]]}}], "notes_on_the_results": {"notes": ["in the first cell, the contact's top atoms have rearranged, by up to 0.76 Å over the learned potential's relaxation and DFT's, while the slab's underside was held flat, so the barriers and the step in the vacuum level include any change that this makes in the contact", "in the first cell, the atoms of the sheet's lowest plane differ in height by 1.6 Å, so the barriers are means over unlike places", "in the second cell, the contact's top atoms have rearranged, by up to 0.76 Å over the learned potential's relaxation and DFT's, while the slab's underside was held flat, so the barriers and the step in the vacuum level include any change that this makes in the contact", "in the second cell, the atoms of the sheet's lowest plane differ in height by 1.6 Å, so the barriers are means over unlike places", "a bond in the sheet has changed by over 10%, so the barriers only say where the free sheet's edges would lie"]}, "run_times": ["starting structure from the learned potential PET-MAD, 2 runs (100 to 116 atoms): 131 to 144 s each on 16 vCPUs (AMD EPYC).", "r²SCAN+rVV10 relaxation in our DFT code, 2 runs (100 to 116 atoms): 301 to 980 s each on 60 vCPUs (AMD EPYC).", "r²SCAN+rVV10 single point in our DFT code, 2 runs (100 to 116 atoms): 158 to 204 s each on 60 vCPUs (AMD EPYC).", "r²SCAN+rVV10 single points on the whole and its two parts in our DFT code, 2 runs (100 to 116 atoms): 184 to 371 s each on 60 vCPUs (AMD EPYC)."]}